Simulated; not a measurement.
{"formula": "Rb2AgRhBr6", "space_group": "P-3m1", "property": "refractive index and optical absorption", "method": {"name": "r²SCAN+rVV10 by independent particles, moved to HSE06's gap, without excitons, local fields, phonons or spin–orbit coupling", "program": "dft", "known_error": "In our tests on 54 crystals with direct gaps over 1.2 eV, it missed the refractive index measured below the gap by 3% on average, while Abbe numbers were about a quarter too high, and absorption near the edge was often only half the measured."}, "notes": ["The onsets share the error of HSE06's gap. In our tests on 13 compounds of Ru, Rh or Os without moments, to which it gave under 2.3 eV, HSE06's gap was always wider than the measured one, by 0.35 eV on average.", "The remaining notes are on the crystal's structure and ground state.", "r²SCAN+rVV10 puts Cu's and Ag's filled d levels too high, so such a compound's gap is typically 1 to 2 eV too narrow, and can close."], "structure": {"cell": {"a": 7.283, "c": 6.659}, "sites": [["Rb", "2d", "1/3", "2/3", 0.28], ["Ag", "1a", 0, 0, 0], ["Rh", "1b", 0, 0, 0.5], ["Br", "6i", 0.1643, 0.8357, 0.714]], "relaxed_in": "r²SCAN+rVV10", "starting_structure": "a calculated one, made by putting other elements into a structure from the Materials Project or the Crystallography Open Database and relaxing it with the learned potential PET-OMat"}, "values": {"refractive_index_at_long_wavelengths": 2.01, "electronic_permittivity": 4.05, "refractive_index_at_589_nm": 2.15, "refractive_index_at_589_nm_by_polarisation": {"across c": 2.16, "along c": 2.13}, "birefringence_at_long_wavelengths": 0.007, "birefringence_at_589_nm": 0.032, "abbe_number": null, "onset_of_direct_absorption_at_1_per_μm_eV": 2.38, "onset_above_band_gap_eV": 0.19, "onset_of_direct_absorption_at_10_per_μm_eV": 3.05, "direct_absorption_at_589_nm_per_μm": 0, "efficiency_of_an_ideal_solar_cell_0.5_μm_thick_by_direct_absorption_percent": 13.5}, "ground_state": {"method": "r²SCAN+rVV10", "program": "dft", "energy_above_hull_meV_per_atom": 19, "magnetic_order": "none"}, "notes_on_the_results": {"notes": ["Every transition is moved up by 1.00 eV, which makes the least direct gap 2.28 eV, as in HSE06. The band gap in HSE06 is 2.20 eV, and without phonons nothing is absorbed between the two.", "The transition across r²SCAN+rVV10's least direct gap, at M, is forbidden or nearly so: its Kane energy 2|p|²/m is under 0.01 eV. No transition at that point up to 3.0 eV higher has a mean Kane energy of 1 eV.", "Some polarisation reaches 1 per μm at 2.36 eV, and at 2.54 eV all of them do, a spread of 0.18 eV. By axis, it is first reached at 2.36 eV across c and 2.54 eV along c.", "Up to 9 eV, the mean ε₂, smoothed by 0.1 eV, has peaks of 1.2 at 3.1 eV, 3.8 at 4.2 eV, 3.2 at 6.0 eV and 2.4 at 7.1 eV.", "The mean index rises by 0.1274 from 656 to 486 nm, for an Abbe number of 9.0, which doesn't count, since the crystal absorbs at or near those wavelengths.", "Sunlight (AM1.5G) offers 10.7 mA/cm² above the band gap of 2.20 eV, of which a film 500 nm thick on a mirror, with no reflection at its front, absorbs 7.8 by direct transitions. With only the radiative loss of a perfect absorber with that gap, a film's efficiency would be 13.5%."]}, "run_times": {"this_property": ["HSE06 single point with band energies (10 atoms, 4×4×4 k-mesh, bands at 2 k-points): 29 s on 16 vCPUs (Intel Xeon).", "r²SCAN+rVV10 single point with independent-particle optics (10 atoms, 80 k-points, 107 bands, k·p interpolation between the k-points): 26 s on 4 vCPUs (Intel Xeon 6975P-C).", "r²SCAN+rVV10 single point with independent-particle optics (10 atoms, 80 k-points, 1 k-point for the optics, 22 empty bands): 27 s on 4 vCPUs (Intel Xeon 6975P-C).", "Together these used 11 vCPU-minutes."]}}